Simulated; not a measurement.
{"formula": "KBeVTe3", "space_group": "P2_1/m", "property": "magnetic ground state among collinear orders", "method": {"name": "r²SCAN+rVV10", "program": "dft", "known_error": "On insulators without a U in our tests, it told rightly whether a magnet has a net moment or is an antiferromagnet in 124 of 135, missed measured ordered moments by 0.4 μB on average, and gave an order to 9 of 22 that really have none. Its competing phases and elements may have used any of our builds. Put on one zero, their energies agreed within 0.13 meV per atom in nine of ten, but about one magnetic run in fifty ended in another state."}, "notes": ["The moments are spins alone, and a site's is that within a sphere whose radius is about 0.4 of its atom's shortest bond.", "A label such as Te1 counts that element's sites, in the structure's order.", "The values with spin–orbit coupling rest on a further run, with no atom moved and the spins started along c. All the others leave it out.", "Without a U, the gap in r²SCAN+rVV10 of a compound with moments on an open d shell can be several times too narrow.", "With spin–orbit coupling a gap in r²SCAN+rVV10 is usually too narrow, so it needn't be nearer the real one than the gap without."], "caution": "Some of these results are doubtful; see the notes after them.", "values": {"magnetic_order": "ferromagnetic", "kind_of_order_is_decided_in_this_method": false, "net_moment_μB_per_formula_unit": 2.0, "magnetisation_T": 0.14, "site_moments_μB": {"V": 2.08, "Te1": -0.05, "Te2": -0.15}, "with_spin_orbit": {"sizes_of_spin_moments_μB": {"V": 2.09}, "net_spin_moment_μB_per_formula_unit": 2.02}, "without_it_on_the_same_k_points": {"sizes_of_spin_moments_μB": {"V": 2.08}, "net_spin_moment_μB_per_formula_unit": 2.0}, "list_of_orders": [{"order": "parallel spins", "energy_meV_per_magnetic_atom": 0}, {"order": "spins opposed in none of the V–V pairs at 3.46 Å, none at 8.08 Å and all at 8.23 Å", "energy_meV_per_magnetic_atom": 0.3}, {"order": "spins opposed in none of the V–V pairs at 3.46 Å, all at 8.08 Å and none at 8.23 Å", "energy_meV_per_magnetic_atom": 2.8}, {"order": "spins opposed in none of the V–V pairs at 3.46 Å, all at 8.08 Å and all at 8.23 Å", "energy_meV_per_magnetic_atom": 2.9}, {"order": "spins opposed in all of the V–V pairs at 3.46 Å, all at 8.08 Å and all at 8.23 Å", "energy_meV_per_magnetic_atom": 216}]}, "structure": {"cell": {"a": 9.393, "b": 4.025, "c": 9.726, "beta": 112.5}, "sites": [["K", "2e", 0.1878, 0.25, 0.2334], ["Be", "2e", 0.0784, 0.25, 0.5939], ["V", "2e", 0.6412, 0.25, 0.1238], ["Te", "2e", 0.1422, 0.25, 0.8578], ["Te", "2e", 0.5361, 0.25, 0.8285], ["Te", "2e", 0.7916, 0.25, 0.4565]], "relaxed_in": "r²SCAN+rVV10", "starting_structure": "a calculated one from the Alexandria database"}, "ground_state": {"method": "r²SCAN+rVV10", "program": "dft", "energy_above_hull_meV_per_atom": 21}, "notes_on_the_results": {"notes": ["By their coarse meshes of k-points, the list's energies can be several meV off.", "The magnetic order is undecided, since the lowest states are too close to rank with confidence. One of them has opposed spins and no net moment, and the values are for another.", "This is the lowest state found from 12 collinear starts. The list's distances and energies, per V, are from rougher runs with fewer k-points, on the structure relaxed from parallel spins. With the full k-points, and relaxed only where that promised a gain, the best other state lies 0.3 meV per V higher. The gap depends on the order: in r²SCAN+rVV10 and on the same k-points, another state, with opposed spins and no net moment, has a gap that is 0.06 eV wider. In the rougher runs, an opposed order at +2.9 meV per V has a gap in r²SCAN+rVV10 that is 0.29 eV wider than parallel spins'. The list leaves out further states, from +96 up. In the list, the state at +216 is a metal."]}}